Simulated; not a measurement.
{"formula": "CsRbCu2ZrSe4", "space_group": "P2", "property": "spin–orbit splittings at the band edges", "method": {"name": "r²SCAN with spin–orbit coupling", "program": "dft", "known_error": "In our tests on 11 semiconductors with no atom heavier than tellurium, r²SCAN's split-off energies were typically 5% under the measured ones (in Carrier and Wei, arXiv:cond-mat/0403409), while its gaps are usually too narrow, and its spin splittings have had only one test against measurement (Sakano et al., arXiv:1205.3005)."}, "notes": ["The bands, and so the gap, were made self-consistent with spin–orbit coupling, with no atom moved.", "Coordinates of k are in the reciprocal axes of the conventional cell.", "The remaining notes are on the crystal's structure and ground state.", "r²SCAN+rVV10 puts Cu's and Ag's filled d levels too high, so such a compound's gap is typically 0.6 to 1.1 eV too narrow, and can close."], "structure": {"cell": {"a": 5.895, "b": 5.897, "c": 7.626, "beta": 112.33}, "sites": [["Cs", "1a", 0, 0, 0], ["Rb", "1c", 0.5, 0.4851, 0], ["Cu", "1b", 0, 0.7427, 0.5], ["Cu", "1d", 0.5, 0.2419, 0.5], ["Zr", "1d", 0.5, 0.7412, 0.5], ["Se", "2e", 0.1492, 0.4881, 0.3048], ["Se", "2e", 0.3427, 0.995, 0.6958]], "relaxed_in": "r²SCAN+rVV10", "starting_structure": "a calculated one from the Open Quantum Materials Database"}, "values": {"r²SCAN_gap_without_the_coupling_eV": 2.05, "r²SCAN_gap_with_the_coupling_eV": 2.04, "valence_top_at": "near k = (0, 0.42, 0)", "conduction_bottom_at": "zone-boundary point k = (0, 0, 0.5)", "valence_spin_splitting_meV": 21, "valence_spin_splitting_coefficient_α_eV_Å": 0.13, "conduction_spin_splitting_meV": 0, "conduction_spin_splitting_coefficient_α_eV_Å": 0.08}, "ground_state": {"method": "r²SCAN+rVV10", "program": "dft", "energy_above_hull_meV_per_atom": 21, "magnetic_order": "none"}, "notes_on_the_results": {"notes": ["Without the coupling, neither edge is a threefold level that lies clear of the other bands, so no split-off energy is given.", "Spins at the valence edge: the band's two branches lie 21 meV apart. The edge lies 0.089 Å⁻¹ from the zone-boundary point k = (0, 0.5, 0), where time reversal makes them meet, and 5.5 meV higher than the band there. Near that point they part by 2αk, with a linear coefficient α of 0.13 eV Å along [0 1 0] and next to nothing across it. The spins keep mostly to one axis, along [0 1 0]. Their component along it makes up 91% of their squared length, with each direction of k weighted by its splitting squared. Rashba's pattern makes up 0% of the spins' squared length, with the same weights.", "Spins at the conduction edge: the band's two branches lie within 1 meV of each other. Near the zone-boundary point k = (0, 0, 0.5) they part by 2αk, with a linear coefficient α of 0.08 eV Å roughly along [1 0 0], under 0.05 along [0 1 0], and next to nothing at right angles to both. The spins turn the opposite way to k as k goes round the point, in Dresselhaus's pattern. Their component along any one axis makes up at most 83% of their squared length, with each direction of k weighted by its splitting squared. Rashba's pattern makes up 1% of the spins' squared length, with the same weights."]}, "run_times": {"this_property": ["r²SCAN single point, 2 runs (9 atoms): 21 s (36 k-points) and 44 s (160 k-points) on 4 vCPUs (Intel Xeon).", "r²SCAN single point with band energies (9 atoms, 36 k-points, bands at 107 k-points): 15 s on 16 vCPUs (Intel Xeon).", "r²SCAN single point with band energies (9 atoms, 36 k-points, bands at 19 k-points): 27 s on 4 vCPUs (Intel Xeon).", "r²SCAN+SOC single point with band energies (9 atoms, 36 k-points, with a search for the band edges over many further k-points): 84 s on 16 vCPUs (Intel Xeon).", "Together these used 33 vCPU-minutes."]}}